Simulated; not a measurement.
{"material": "amorphous Pd₈₀Si₂₀", "nominal_atomic_percent": {"Pd": 80.0, "Si": 20.0}, "how_its_cells_were_made": "The learned potential PET-MAD-S 1.6 cooled 6 melts of about 100 atoms (starting temperature 1700 to 2000 K) at 19 to 22 K/ps, with its pressure corrected to DFT's, to 45% of their starting temperature, and then to 300 K in a few ps. VASP, in r²SCAN at one k-point, without spin, then relaxed each glass's atoms and volume at 0 K. So fast a quench leaves more disorder than a real glass has, and the composition may really crystallise or unmix.", "cells": 6, "density": {"method": "The volume that VASP's r²SCAN gave after the learned potential's quench.", "known_error": "Against 31 measured amorphous metals it was 3% high on average, and its root-mean-square error in a change was 9%.", "g_per_cm3": 10.2}, "resistivity": {"method": "Calculated by the Kubo–Greenwood formula, in r²SCAN without spin, by our plane-wave PAW DFT code, at 500 eV on a shifted 3×3×3 mesh. The formula's delta function is broadened to a half-width of 0.1 eV at 1/e of its height. The cells' conductivities are averaged over the axes and then over the cells. The structure is VASP's relaxed one, with no thermal motion, so the temperature enters only by the Fermi function. Spin–orbit coupling, localisation beyond the cell, and a real sample's impurities, voids and surfaces are left out.", "known_error": "It narrowly missed our bar on 93 measured amorphous metals with under 40% of Mn, Fe and Co. It was about 10% low on average, and the root-mean-square error of the logarithm was 26% (32% among films), against 53% for one constant. By a split made afterwards, the 71 that are based on transition metals give 21% against 28%, with 83% of clearly different pairs in the right order, where our bar is 85%. All ten that measure over 300 µΩ cm came out at 0.4 to 0.7 of that. Only one of the 93 held nitrogen, and none was a boride or phosphide of an early transition metal.", "numerical_tests": "In tests on other cells, a 4×4×4 mesh moved seven resistivities by −2 to +7%. In PBEsol, 200 atoms moved three glasses' by about 1%, and raised a better conductor's by 19%. Our own sum on VASP's matrix elements agreed within 3% in three cells, in r²SCAN and PBEsol.", "cautions": ["Some of these results are doubtful; see the notes after them."], "at_300_k_microohm_cm": 94.9, "its_standard_error_over_the_cells": 2.0, "by_cell_microohm_cm": {"1": 89.7, "2": 100.0, "3": 93.2, "4": 99.1, "5": 98.6, "6": 89.9}, "at_other_broadenings_microohm_cm": {"0.05 eV": 102.0, "0.2 eV": 99.3, "0.4 eV": 125.0}, "notes_on_the_results": {"cautions": ["In cells 1, 2, 3, 4, 5 and 6, the program found no broadening at which the conductivity is level at 300 K.", "Among the 16 checked alloys that were calculated at under 100 µΩ cm, one constant did nearly as well as this method (27% against 24%), and so good a conductor can need a larger cell."]}}, "thermal_conductivity": {"method": "The electrons' part is from the same Kubo–Greenwood sums, in r²SCAN without spin, by our plane-wave PAW DFT code. The vibrations' part is by the harmonic theory of Allen and Feldman, in r²SCAN without spin, by our plane-wave PAW DFT code. That relaxed the atoms of cells 1 and 2 again, and found the force constants by perturbation theory, at 500 eV and Γ with the levels smeared by 0.2 eV. They were interpolated to 4×4×4 wavevectors, and the theory's delta function was given a standard deviation of 0.47 to 0.48 meV. The structure is frozen at every temperature. Anharmonicity and the long free paths of sound waves are left out.", "known_error": "It failed our check on 17 totals from laboratories, with a root-mean-square error of the logarithm of 44%, against 42% for a guess from one resistivity for all. Without one paper's three Fe–Sn films, whose values are indirect, those are 27 and 39%. By a split made afterwards, the seven non-magnetic ones, all bulk glasses of Zr or Pd, give 9 and 15%, but are too few to judge by. The electrons' part has the resistivity's error. In five non-magnetic glasses the vibrations' part was 0.4 to 0.8 of what the measured total leaves after the Wiedemann–Franz law. Only room temperature was compared.", "total_at_300_k_w_per_m_k": 8.56, "electrons_part_at_300_k_w_per_m_k": 7.94, "their_lorenz_number_v2_per_k2": 2.51e-08, "vibrations_part_at_300_k_w_per_m_k": 0.62, "total_by_temperature_w_per_m_k": {"100 K": 3.08, "150 K": 4.44, "200 K": 5.79, "250 K": 7.17, "300 K": 8.56, "400 K": 11.4, "500 K": 14.1, "600 K": 16.9}}, "thermopower": {"method": "The same Kubo–Greenwood sums, in r²SCAN without spin, by our plane-wave PAW DFT code.", "known_error": "It isn't converged in the mesh or the broadening, and halving or doubling that flipped its sign in about a third of 270 alloys. In three papers' nine glasses, eight of them based on Ca or Ga, its sign was right, and its root-mean-square error was 4 µV/K, against 6 for guessing zero. It didn't follow their changes with composition.", "at_300_k_microvolt_per_k": 1.1, "its_standard_error_over_the_cells": 3.0, "at_other_broadenings_microvolt_per_k": {"0.05 eV": 12.0, "0.2 eV": -3.5}}, "density_of_states": {"method": "Our sums over the same levels, in r²SCAN without spin, by our plane-wave PAW DFT code, each broadened by exp(−x²/s²) with s = 0.15 eV, and counting both spins.", "known_error": "It wasn't checked against measurements. A measured Sommerfeld coefficient is larger than the bare one, by the electrons' coupling to vibrations and spins.", "at_the_fermi_level_per_ev_and_atom": 0.41, "bare_sommerfeld_coefficient_mj_per_k2_and_mole_of_atoms": 0.96, "by_depth_below_the_fermi_level_per_ev_and_atom": {"0.5 eV": 0.75, "1 eV": 1.53, "1.5 eV": 1.63, "2 eV": 1.65, "2.5 eV": 1.67, "3 eV": 1.68, "3.5 eV": 1.7, "4 eV": 1.76, "4.5 eV": 1.56, "5 eV": 0.91, "5.5 eV": 0.8, "6 eV": 0.66, "6.5 eV": 0.26, "7 eV": 0.0, "7.5 eV": 0.0, "8 eV": 0.0}}, "thermodynamics": {"method": "Our harmonic sums over the modes of cells 1 and 2, in r²SCAN without spin, by our plane-wave PAW DFT code, at constant volume and with no part for electrons or spins.", "known_error": "They weren't checked against measurements. They leave out anharmonicity, expansion, the glass transition and the configurational entropy.", "heat_capacity_j_per_g_k": {"100 K": 0.179, "150 K": 0.22, "200 K": 0.24, "250 K": 0.251, "300 K": 0.258, "400 K": 0.265, "500 K": 0.268, "600 K": 0.27}, "vibrational_entropy_at_300_k_j_per_k_and_mole_of_atoms": 36.0, "zero_point_energy_mev_per_atom": 30.5}, "run_times": ["r²SCAN ground state and Kubo–Greenwood sums in our DFT code, 6 runs (100 atoms): 184 to 234 s each on 16 vCPUs (AMD EPYC).", "r²SCAN relaxation, perturbation theory and Allen–Feldman sums in our DFT code, 2 runs (100 atoms): 772 to 862 s each on 16 vCPUs (AMD EPYC)."]}